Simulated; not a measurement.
{"formula": "La2TiVN5", "space_group": "Cmc2_1", "property": "band gap", "method": {"name": "HSE06, without phonons or spin–orbit coupling, but for the values that name the coupling", "program": "dft", "known_error": "In our tests on 150 semiconductors to which it gave 1 to 4 eV, HSE06 missed the measured gap by 0.3 eV on average, and was up to about 1 eV too narrow in ionic ones."}, "notes": ["Coordinates of k are in the reciprocal axes of the conventional cell."], "structure": {"cell": {"a": 3.32, "b": 14.193, "c": 10.419}, "sites": [["La", "4a", 0, 0.1173, 0], ["La", "4a", 0, 0.1345, 0.358], ["Ti", "4a", 0, 0.21, 0.6479], ["V", "4a", 0, 0.4431, 0.2375], ["N", "4a", 0, 0.0399, 0.6583], ["N", "4a", 0, 0.2924, 0.0272], ["N", "4a", 0, 0.3231, 0.2909], ["N", "4a", 0, 0.3386, 0.6711], ["N", "4a", 0, 0.4979, 0.8839]], "relaxed_in": "r²SCAN", "starting_structure": "a calculated one from the Alexandria database"}, "values": {"band_gap_eV": 1.59, "gap_type": "indirect", "valence_top_at": "Γ", "conduction_bottom_at": "zone-boundary point k = (0, 1, 0)", "least_direct_gap_eV": 1.65, "least_direct_gap_at": "Γ", "band_gap_with_spin_orbit_eV": 1.59}, "ground_state": {"method": "r²SCAN", "program": "dft", "energy_above_hull_meV_per_atom": 27, "band_gap_eV": 1.04, "magnetic_order": "none"}, "notes_on_the_results": {"notes": ["Spin–orbit coupling doesn't change the gap in r²SCAN on this structure, and so is taken not to change HSE06's."]}, "run_times": {"this_property": ["HSE06 single point with band energies (18 atoms, 81 k-points, bands at 6 k-points): 74 s on 16 vCPUs (AMD EPYC).", "r²SCAN+SOC single point with band energies (18 atoms, 81 k-points, with a search for the band edges over many further k-points): 80 s on 16 vCPUs (AMD EPYC).", "Together these used 41 vCPU-minutes.", "Of these, the runs added for a study of the band edges with spin–orbit coupling (methods run: r²SCAN+SOC) used 21 vCPU-minutes.", "A calculation may also rest on runs that weren't added for it."]}}